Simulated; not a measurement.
{"formula": "SrGa2S4", "space_group": "Fddd", "property": "the electronic and static permittivities, Born charges and optical vibrations at Γ", "method": {"name": "the dielectric response, starting from the crystal as relaxed in B3LYP", "program": "our DFT code", "run_in": "B3LYP", "by_quantity": ["birefringence: B3LYP, of the electrons alone, at long wavelengths; in size", "refractive index: B3LYP, of the electrons alone, at long wavelengths"], "in_general": "Perturbation theory gives the electronic permittivity and, except in most magnets, the Born charges. Where it can't take the ground state's functional, another stands in. Harmonic vibrations give the ions' part. Against measurements, r²SCAN's electronic permittivity was typically 5% off (HSE06's 2%), at worst 31% high or 66% low, and the top frequency 3%. Across 120 crystals, r²SCAN's static permittivity was typically 4% off below 20, and 21% above. Our DFT code gives the electrons' response and force constants. A repeat uses VASP. Our own scripts take slopes where runs give only forces or Berry phases, impose symmetry and sum rules, find the modes, and apply Gonze and Lee's formulas.", "caveats": ["Our DFT code calculated the response to a field and the vibrations at Γ by perturbation theory in B3LYP, for the relaxed crystal. The force constants come from a coarser k-mesh than usual, and are corrected by the change that r²SCAN shows between the two. The field's k-mesh was a little too coarse. So the response is corrected by two thirds of the change that r²SCAN shows from that mesh to a converged one, since HSE06's electronic permittivity changed by about that share in our tests.", "Those differ slightly, which adds to the error of any difference between the runs, and can by itself fail a check."]}, "structure": {"origin_choice": 2, "cell": {"a": 12.451, "b": 20.969, "c": 21.485}, "sites": [["Sr", "8a", 0.125, 0.125, 0.125], ["Sr", "8b", 0.125, 0.125, 0.625], ["Sr", "16g", 0.125, 0.125, 0.3733], ["Ga", "32h", 0.087, 0.3032, 0.2498], ["Ga", "32h", 0.1232, 0.264, 0.7505], ["S", "32h", 0.001, 0.0001, 0.9196], ["S", "32h", 0.0011, 0.2503, 0.6699], ["S", "32h", 0.0085, 0.3465, 0.499], ["S", "32h", 0.0158, 0.0751, 0.751]], "relaxed_in": "B3LYP", "starting_structure": "a calculated one from the Materials Project"}, "values": {"electronic_permittivity": 4.58, "static_permittivity": 9.2, "refractive_index": 2.141, "birefringence": 0.221, "lowest_optical_vibration_at_Γ_in_cm⁻¹": 51, "highest_vibration_at_Γ_without_the_longitudinal_shift_in_cm⁻¹": 395, "highest_vibration_at_Γ_with_the_longitudinal_shift_in_cm⁻¹": 396}, "notes_on_the_results": {"notes": ["Our DFT code calculated the response to a field and the vibrations at Γ by perturbation theory in B3LYP, for the relaxed crystal. The force constants come from a coarser k-mesh than usual, and are corrected by the change that r²SCAN shows between the two. The field's k-mesh was a little too coarse. So the response is corrected by two thirds of the change that r²SCAN shows from that mesh to a converged one, since HSE06's electronic permittivity changed by about that share in our tests. Uncorrected, its mean is 4.52.", "Electronic permittivity ε∞, with the ions held: 5.02 along a, 4.66 along b and 4.08 along c, with a mean of 4.58. Well below the gap and above the vibrations, the mean gives a refractive index of 2.141, and the birefringence is 0.221.", "Born charges in e, as means over directions, with their range over an element's sites: Sr +2.58 to +2.60, Ga +2.55 to +2.61, S −1.99 to −1.89.", "Static permittivity, with the ions free and the cell held: 9.61 along a, 9.82 along b and 8.29 along c, with a mean of 9.24. Of the 4.66 that the ions add to the mean, 0.71 comes from the vibration at 100 cm⁻¹ (kinetic energy 69% Sr, 20% Ga and 11% S), 0.46 from that at 201 cm⁻¹ (77% S and 20% Ga) and 0.39 from that at 179 cm⁻¹ (86% S). The lowest vibration that adds 0.1 or more is at 85 cm⁻¹ (45% Sr, 29% Ga and 26% S), and adds 0.30. The polar vibrations' mean frequency, weighted by what each adds and taken over inverse squares, is 137 cm⁻¹.", "Optical vibrations at Γ, without the longitudinal shift, run from 51 to 395 cm⁻¹, and number 165. The lowest one's kinetic energy is 57% Ga and 41% S, and the highest one's 71% S and 29% Ga. With the field that a long polar wave brings, the highest frequency in any direction is 396 cm⁻¹."]}, "run_times": {"this_calculation": ["Our DFT code, B3LYP DFPT Γ-point phonons with their ground state (56 atoms, 4 k-points): 2.5 h on 32 vCPUs (AMD EPYC).", "Our DFT code, r²SCAN DFPT Γ-point phonons with their ground state, 2 runs (56 atoms): 2.8 min (4 k-points) and 2.9 min (2×2×2 k-mesh) on 16 vCPUs (AMD EPYC).", "Our DFT code, B3LYP single point (56 atoms, 3 k-points): 39 s on 16 vCPUs (AMD EPYC).", "Our DFT code, B3LYP DFPT permittivity and Born charges with their ground state (56 atoms, 3 k-points): 17 min on 32 vCPUs (AMD EPYC).", "Our DFT code, r²SCAN DFPT permittivity and Born charges with their ground state (56 atoms, 3 k-points): 4.9 min on 16 vCPUs (AMD EPYC).", "Our DFT code, r²SCAN DFPT permittivity and Born charges with their ground state (56 atoms, 2×2×2 k-mesh, 2×2×2 k-mesh for the density and further k-points of its own for the field's response): 79 s on 16 vCPUs (AMD EPYC).", "Together these used 93 vCPU-hours."]}}